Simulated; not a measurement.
{"formula": "Ag3Te2Cl", "space_group": "P-1", "property": "electric field gradients and quadrupole couplings", "method": {"name": "r²SCAN+rVV10", "program": "dft", "known_error": "In our tests on 74 crystals, 83 quadrupole couplings of various elements lay typically 10% from the measured ones, and within 25% four times in five, though small ones can be far off."}, "notes": ["The gradients are for atoms at rest. Vzz is the tensor's principal value of largest size. A coupling is the size of eQVzz/h, for the isotope's tabulated quadrupole moment Q (Stone, IAEA, INDC(NDS)-0833, 2021). A site's number counts its element's sites in the structure's order.", "Spin–orbit coupling is left out, which can move the gradients at and beside Te. In our tests it moved some heavy elements' by next to nothing, and Bi's in Bi₂Se₃ by over half.", "The remaining notes are on the crystal's structure and ground state.", "r²SCAN+rVV10 puts Cu's and Ag's filled d levels too high, so such a compound's gap is typically 0.6 to 1.1 eV too narrow, and can close."], "caution": "Some of these results are doubtful; see the notes after them.", "structure": {"cell": {"a": 6.4, "b": 6.71, "c": 8.278, "alpha": 113.52, "beta": 107.19, "gamma": 94.03}, "sites": [["Ag", "2i", 0.0626, 0.2002, 0.3046], ["Ag", "2i", 0.3654, 0.5785, 0.1052], ["Ag", "2i", 0.3947, 0.9503, 0.7297], ["Te", "2i", 0.1927, 0.8345, 0.3576], ["Te", "2i", 0.1851, 0.4805, 0.7223], ["Cl", "2i", 0.2872, 0.1507, 0.0641]], "relaxed_in": "r²SCAN+rVV10", "starting_structure": "a calculated one from the Alexandria database"}, "values": {"sites": {"Ag1": {"Vzz_1e21_V_per_m2": 8.53, "asymmetry": 0.79}, "Ag2": {"Vzz_1e21_V_per_m2": 8.64, "asymmetry": 0.95}, "Ag3": {"Vzz_1e21_V_per_m2": -9.76, "asymmetry": 0.43}, "Te1": {"Vzz_1e21_V_per_m2": 58.2, "asymmetry": 0.24}, "Te2": {"Vzz_1e21_V_per_m2": 61.7, "asymmetry": 0.4}, "Cl": {"Vzz_1e21_V_per_m2": -3.78, "asymmetry": 0.72, "Vzz_axis": "at 80° to its shortest bond (to Ag)", "isotope": "35Cl", "quadrupole_coupling_size_MHz": 7.47, "highest_NQR_line_MHz": 4.05}}}, "ground_state": {"method": "r²SCAN+rVV10", "program": "dft", "energy_above_hull_meV_per_atom": 60, "magnetic_order": "none"}, "notes_on_the_results": {"notes": ["By Löwdin's projections, Cl's p orbital along the axis of Vzz holds 1.90 electrons, and the two across it 1.86 each on average. These counts move charge from anions to cations, so they compare only between sites with like neighbours, and to about 0.03 electron. In our tests an imbalance of under 0.2 electron followed the gradient poorly.", "Where the asymmetry is near 1, Vzz's sign and axis say little.", "The remaining notes are on the crystal's structure and ground state.", "The crystal's relaxation moved far from the starting structure."]}, "run_times": {"this_property": ["r²SCAN+rVV10 single point with electric field gradients (12 atoms, 150 k-points): 23 s on 16 vCPUs (Intel Xeon).", "r²SCAN+rVV10 single point (12 atoms, 150 k-points): 30 s on 16 vCPUs (Intel Xeon).", "Together these used 14 vCPU-minutes."]}}